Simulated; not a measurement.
{"formula": "NbOBr3", "space_group": "P-42_1m", "property": "lattice thermal conductivity", "of": {"temperature_K": 600}, "method": {"name": "the phonons' Boltzmann equation with three-phonon, four-phonon and isotope scattering, and wave-like tunnelling between branches, on forces from r²SCAN+rVV10", "program": "The DFT code, phono3py 4.13 and FourPhonon 1.3, with our own scripts for the force constants", "known_error": "In our test of r²SCAN+rVV10 near 300 K on 14 crystals of layers or chains, and none of molecules, it was typically a factor of 1.4 from the measured value, and mostly too high."}, "notes": ["The crystal is taken as perfectly ordered, and any mixing of its elements on one kind of site, as in a solid solution, would usually lower the conductivity, and greatly if their masses differ widely.", "The conductivity is a mean over directions, for the perfect lattice as it is at 0 K, whether or not that survives to this temperature.", "The force constants were fitted to the forces in 70 randomly displaced supercells, with Born charges found by perturbation theory with r²SCAN.", "The strongest bonds set the cubic forces' share, which says little of a loosely held atom.", "The carriers' medians are weighted by the heat that each mode carries, and that of the free path needn't be the product of the other two. These medians follow whichever modes still carry the heat, so more scattering can raise them.", "Branches are counted from the lowest at each wavevector.", "The phonons' mesh has 325 wavevectors, and a listed mode's share of the heat is that of all its equivalent wavevectors together. The modes nearest Γ also stand for the longer waves that the mesh misses, so their shares, and those of the lowest frequencies, depend on the mesh. The four-phonon rates are sampled at random, so the lifetime and share of a mode that is scattered mostly that way can be far off.", "Tunnelling between branches is in the conductivity, and is left out of the shares of the heat and of the medians.", "An element's sites are numbered in the order in which the structure lists them.", "Wavevectors q are in the reciprocal axes of the conventional cell.", "The remaining notes are on the crystal's structure and ground state.", "The gap of a halide in r²SCAN+rVV10 is typically 25 to 35% too narrow, by our tests."], "caution": "Some of these results are doubtful; see the notes after them.", "structure": {"cell": {"a": 11.576, "c": 3.884}, "sites": [["Nb", "4e", 0.1255, 0.6255, 0.204], ["O", "4e", 0.1153, 0.6153, 0.7458], ["Br", "4e", 0.3933, 0.8933, 0.7381], ["Br", "8f", 0.1058, 0.8346, 0.2532]], "relaxed_in": "r²SCAN+rVV10", "starting_structure": "a calculated one from the Materials Project"}, "values": {"conductivity_W_per_m_K": 1.3, "conductivity_by_axis_W_per_m_K": {"a": null, "b": null, "c": 3.2}, "isotopically_pure_conductivity_W_per_m_K": 1.3, "conductivity_in_100_nm_grains_W_per_m_K": 1.2, "frequency_below_which_heat_is_carried_in_100_nm_grains_cm-1": {"50%": 653, "90%": 823}, "percent_of_heat_by_the_lowest_three_branches_in_100_nm_grains": 10, "lattice_thermal_diffusivity_mm2_per_s": 0.82, "isochoric_heat_capacity_MJ_per_m3_K": 1.54, "heat_carriers": {"median_free_path_nm": 3.8, "median_speed_km_per_s": 4.8, "median_lifetime_ps": 0.42, "percent_of_heat_capacity_that_carries_half_the_heat": 2.8}, "frequency_below_which_heat_is_carried_cm-1": {"50%": 653, "90%": 819}, "percent_of_heat_by_frequency_cm-1": {"0 to 100": 29, "100 to 200": 9, "200 to 300": 10, "300 to 400": 2, "400 to 500": 0, "500 to 600": 0, "600 to 700": 9, "700 to 800": 29, "800 to 900": 13}, "percent_of_heat_by_branch": {"1": 5, "2": 4, "3": 2, "4": 6, "5": 2, "6": 1, "7 to 60": 79}, "modes_that_carry_the_most_heat": [{"branch": 60, "at": "q = (1/5, 1/5, 1/13)", "equivalent_wavevectors": 8, "frequency_cm-1": 717, "speed_km_per_s": 21, "lifetime_ps": 0.42, "percent_of_heat": 3.1}, {"branch": 4, "at": "q = (1/5, 0, 1/13)", "equivalent_wavevectors": 8, "frequency_cm-1": 33, "speed_km_per_s": 4.4, "lifetime_ps": 5.1, "percent_of_heat": 2.8}, {"branch": 59, "at": "q = (2/5, 1/5, 2/13)", "equivalent_wavevectors": 16, "frequency_cm-1": 747, "speed_km_per_s": 13, "lifetime_ps": 0.42, "percent_of_heat": 2.4}, {"branch": 60, "at": "q = (2/5, 1/5, 1/13)", "equivalent_wavevectors": 16, "frequency_cm-1": 680, "speed_km_per_s": 15, "lifetime_ps": 0.21, "percent_of_heat": 1.8}, {"branch": 57, "at": "q = (2/5, 1/5, 2/13)", "equivalent_wavevectors": 16, "frequency_cm-1": 719, "speed_km_per_s": 11, "lifetime_ps": 0.35, "percent_of_heat": 1.7}, {"branch": 4, "at": "q = (0, 0, 1/13)", "equivalent_wavevectors": 2, "frequency_cm-1": 31, "speed_km_per_s": 4.6, "lifetime_ps": 8.3, "percent_of_heat": 1.6}, {"branch": 58, "at": "q = (2/5, 1/5, 2/13)", "equivalent_wavevectors": 16, "frequency_cm-1": 721, "speed_km_per_s": 11, "lifetime_ps": 0.33, "percent_of_heat": 1.6}, {"branch": 59, "at": "q = (2/5, 0, 2/13)", "equivalent_wavevectors": 8, "frequency_cm-1": 749, "speed_km_per_s": 13, "lifetime_ps": 0.49, "percent_of_heat": 1.4}], "heat_capacity_weighted_anharmonic_linewidth_percent_of_frequency": 6.3, "that_linewidth_without_four_phonon_scattering_percent": 3.4, "cubic_forces_at_classical_thermal_displacements_percent_of_harmonic": 25, "four_phonon_percent_of_heat_carrying_phonons_scattering": 35, "tunnelling_percent_of_conductivity": 12}, "ground_state": {"method": "r²SCAN+rVV10", "program": "dft", "energy_above_hull_meV_per_atom": 0, "magnetic_order": "none"}, "notes_on_the_results": {"notes": ["The lowest value by direction isn't settled, since much of it is tunnelling between modes, which this method overestimates across weakly bound layers or chains. So only the highest counts as a value.", "The conductivity would be 106% higher without four-phonon scattering, and 11% lower in the relaxation-time approximation. The rise without four-phonon scattering is more than those collisions' share suggests, partly since it rests on modes with little other scattering, which are sampled coarsely.", "Our own correction for the longest sound waves, which phono3py's mesh samples poorly, gives 4% of the conductivity.", "The grains' walls are taken to scatter every phonon. The conductivity in grains includes 0.15 W/(m K) of tunnelling, which was calculated again with the walls' scattering added to the modes' widths.", "Tunnelling isn't calculated again for the mean values without four-phonon scattering and with one isotope of each element, but is held at 0.15 W/(m K).", "By the fitted force constants, the lowest optical mode at Γ is 20 cm⁻¹, moving the atoms mostly perpendicular to c, with 68% of its kinetic energy on Br (59% on Br2) and 28% on Nb; and the lowest mode of the waves that double the cell, at X, is 20 cm⁻¹, moving the atoms mostly perpendicular to c, with 68% of its kinetic energy on Br (48% on Br2 and 20% on Br1) and 27% on Nb. Under 40 cm⁻¹ the fit can be off by tens of cm⁻¹, and can hide a weak instability. A mode can be low because its atoms are heavy, so these shares needn't show which atom is held most loosely.", "At 600 K its phonons are strongly damped. Heat then also shifts their frequencies, which is left out, and can change the value by a third or more.", "A separate calculation of its harmonic spectrum, by frozen waves, found no imaginary mode at its own wavevectors."]}, "run_times": {"this_property": ["Drawing of randomly displaced supercells: 2 s on 4 vCPUs (AMD EPYC).", "r²SCAN+rVV10 single point, 68 runs: from 6 s (60 atoms, 2 k-points) to 25 s (100 atoms, 4 k-points) on 16 vCPUs (AMD EPYC), summing to 15 min.", "r²SCAN+rVV10 single point, 6 runs (60 atoms, 1 k-point): 16 to 18 s each on 4 vCPUs (AMD EPYC), summing to 1.7 min.", "r²SCAN DFPT permittivity and Born charges with their ground state (20 atoms, 32 k-points, further k-points of its own for the field's response): 31 s on 16 vCPUs (AMD EPYC).", "phono3py and FourPhonon, phonon Boltzmann transport with three-phonon scattering and randomly sampled four-phonon processes, after a fit of force constants to given forces (20 atoms, 325 three-phonon q-points): 2.6 min on 16 vCPUs (AMD EPYC).", "Together these used 4.9 vCPU-hours."]}}